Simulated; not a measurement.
{"title": "Selective deposition: a molecule's loss from a full layer of AcOH [acetic acid] on amorphous WO₃ with 4.1 OH per nm² (a model of tungsten's native oxide), by heat", "notation": "A star marks what is bound to the surface. Where an atom or a bond is called the face's, it may be the layer's.", "scope": "Only a few sorts of loss were searched, and “the by-product” is whatever leaves the layer. The molecule's going back as it came isn't among them. A step that takes a proton of the face's was tried only for a molecule with one nearby. No other isomer of what leaves was searched.", "series": [{"series": "Selective deposition: a molecule's loss from a layer of AcOH [acetic acid] on each surface, by heat", "what_changes": "the surface"}, {"series": "Selective deposition: a molecule's loss from a layer of each inhibitor on amorphous WO₃ with 4.1 OH per nm² (a model of tungsten's native oxide), by heat", "what_changes": "the inhibitor"}], "method": {"slab": "The slab is a free film of fixed area, which a learned potential quenched from the melt, gave three split water molecules on top, and annealed. r²SCAN+rVV10 then relaxed it, and found no lower form in three anneals of 2 ps from 700 K. Its lower part is held, and its back is bare. It carries a layer of C₂H₃O₂ from AcOH, held by O–W bonds, in place of some of the face's OH (AcOH + OH* → C₂H₃O₂* + H₂O), with 5 in the cell, or 3.4 per nm². Learned potentials proposed that packing, and it's full by our own criterion. For each sort of loss up to three molecules were tried, from the half that the potential finds better held (or the nearest pairs, for a disulfide), and the easiest is given. A weaker one may go sooner, and the last ones later. For this record DFT relaxed all but the 41 held atoms of the slab's 130 (W₂₄C₁₀H₁₆O₈₀), in a periodic cell of 13.00 by 13.00 Å at 120° (1.46 nm²) that is 30 Å high.", "dft": "Plane-wave PAW DFT, with a cutoff of 540 eV (around which the plane waves fade out), the Γ point alone, Gaussian smearing of 0.01 eV and a dipole correction. Each gas is one molecule in a box, at the same cutoff. Structures were converged on r²SCAN+rVV10's own forces, to 0.03 eV/Å unless a doubt says otherwise, by our optimiser, in which a learned potential only chooses the next point. Each energy is then a single point with a search for lower electronic states, magnetic ones included. The values in HSE06-D3(BJ), optB88-vdW, rev-vdW-DF2 and ωB97M-V are such single points on r²SCAN+rVV10's structures, and not those methods' own minima or saddles.", "search_for_reactions": "The sorts of reaction were chosen by rule, from the molecule's groups and the face's sites. Each was searched with the potential PET-MAD (PET-MAD-S 1.6, learned from r²SCAN without spin), with D3(BJ) added, from many conformers at a few sites of each kind, by climbing from half-made bonds and by driving them. DFT followed the likeliest paths of the likeliest sorts, going by their tops and by how firmly their products are held. A product is its own path's, and a lower one may lie at another site. A saddle has a negative curvature in DFT, and was followed down on both sides. No barrier was searched for between the layer and a path's own start. A lower path, or another reaction altogether, may exist.", "warnings": "The optimiser's points go through the program's interface for dynamics, which can warn of a trajectory's energy whenever the search jumps to an unrelated structure. A real change of electronic state at a given structure shows against its single point, and is then listed as a doubt.", "states": "All of these are r²SCAN+rVV10's, unless a key names another method. An atom's number is its place in the cell, and a bonded neighbour is any atom within about 1.3 times the sum of the covalent radii, which at a saddle can be a mere contact. Energies count from the surface before the step, with any arriving gas far away. An imaginary wavenumber is from DFT's curvature along a direction that the optimiser's model gave, so its size is a lower limit. A slab's gap and edges are those of the whole thin slab at its k-points, surface states and underside included, so they aren't the material's own. Where a molecule has no bound empty level, its LUMO is a state of its box. The dipole is the whole cell's, and is positive where its positive end is on top. Lists of vibrations hold the other atoms still, and so can give a smaller imaginary one. Positions are those of the molecule and the atoms that hold it, with the vacuum along +z."}, "known_errors": ["This method's transition states missed our check against measurements: r²SCAN+rVV10 put 18 of 19, mostly of small molecules on silicon and metals, lower against the gas than experiments do, and was off by 0.38 eV on average (76% of their mean size, or 3.7 decades in a rate at 250 °C), and rev-vdW-DF2 by 0.30 eV (59%). A second check judged r²SCAN+rVV10's mean errors by pass marks that we fixed beforehand. Its measurements are mostly of small molecules, and its desorptions mostly of weakly bound ones, near 200 K. The 55 free-energy barriers to desorption from metals were 22% off, mostly too high, which passes, but is no better than guessing one value for all (rev-vdW-DF2 was 30% off, mostly too low, and misses). Without Au and Ag r²SCAN+rVV10's error is 32%, which would miss. The 31 on bare oxides and graphite were 18% off, which passes (rev-vdW-DF2 was 29% off, and misses). The 20 prefactors of desorption were 1.5 decades off, mostly too high, which only just passes, but is no better than guessing one value for all. The 16 free-energy barriers to a first reaction on metals were 26% off, mostly too low, which misses (rev-vdW-DF2 was 26% off, mostly too low, and misses). The 14 free-energy barriers to a layer's decomposition on metals were 51% off, mostly too high, which misses, and is no better than guessing one value for all (rev-vdW-DF2 was 50% off, and misses). The worst was four times too high, in a perfect layer that left its fragments no free site, and 3 more layers gave no value. The 10 chances that a precursor reacts at a collision were 4.2 decades off, too high in 8, which misses, and is no better than guessing one value for all (rev-vdW-DF2 was 4.0 decades off, too high in 8, and misses). About half of those references are our estimates from the dose that saturates a face, whereas the calculation is for its best site. The 12 chances that H₂ or CH₄ reacts at a collision with a metal were 1.6 decades off, too high in 12, which passes (rev-vdW-DF2 was 1.0 decades off, too high in 10, and passes). The 43 full layers' densities were 27% off, which misses. On metals the outcome was right for 42 of 43 molecules that react on heating, and 18 of 27 that leave whole, which misses. Another 5 of its slowest cases hadn't ended. No rate was checked for a precursor of Mo, Ru or Hf, on a native oxide, or for any precursor on a layer.", "Outside the rates, energies are electronic ones, extrapolated to no smearing, with no zero-point, thermal or entropy terms and no spin–orbit coupling. They hold for this slab and coverage, and the slab's size wasn't varied for this case.", "The layer is one small, perfect patch, and its neighbours' rearranging adds noise to every energy. A molecule beside a gap, a step or an earlier loss may go much sooner. One that has made further bonds to the face or to its neighbours, which this layer leaves out, may go much later.", "These are calculated steps on ideal slabs, and no forecast of whether or where a film grows, even where the methods agree. A rule that we built on such steps called 22 of 50 published cases of selective deposition rightly (44%), where always saying “no selectivity” gets 25."], "doubts": ["This is one patch of 1.5 nm² of one glass, whose sites differ from each other and from other patches'. All of its W is W(VI), where a real native oxide has lower oxides and the metal beneath it, which can take or give electrons.", "Some of these results are doubtful; see the notes after them."], "reactions": [{"sort": "leaving with a proton of the face's", "equation": "C₂H₃O₂* + H* → AcOH", "reacting_bonds": {"where_the_path's_search_began": "with the proton of an OH bonded to two W, for the second molecule that was tried", "bonds_to_form": ["H95–O105"], "bonds_to_break": ["O94–H95"], "bonds_free_to_break_or_stay": ["O106–W70"]}, "outcome": "One saddle was found on the path.", "doubts": ["Some of these results are doubtful; see the notes after them."], "values": [{"quantity": "energy of the highest saddle, from the surface before it", "eV": {"r²SCAN+rVV10": 0.8, "HSE06-D3(BJ)": 0.86, "optB88-vdW": 0.77, "rev-vdW-DF2": 0.76, "ωB97M-V": 0.83}, "agreement": "The slab's 5 methods with dispersion agree on the sign, and span 0.10 eV, or 12% of r²SCAN+rVV10's value."}, {"quantity": "reaction energy with all the products on the surface, from the surface before it", "eV": {"r²SCAN+rVV10": 0.64, "HSE06-D3(BJ)": 0.67, "optB88-vdW": 0.62, "rev-vdW-DF2": 0.63, "ωB97M-V": 0.59}, "agreement": "The slab's 5 methods with dispersion agree on the sign, and span 0.08 eV, or 13% of r²SCAN+rVV10's value."}, {"quantity": "reaction energy with the by-product in the gas, from the surface before it", "eV": {"r²SCAN+rVV10": 1.48, "HSE06-D3(BJ)": 1.33, "optB88-vdW": 1.44, "rev-vdW-DF2": 1.29, "ωB97M-V": 1.52}, "agreement": "The slab's 5 methods with dispersion agree on the sign, and span 0.23 eV, or 16% of r²SCAN+rVV10's value."}, {"quantity": "desorption energy of the by-product, which includes the surface's relaxation afterwards, with no barrier searched for", "eV": {"r²SCAN+rVV10": 0.85, "HSE06-D3(BJ)": 0.65, "optB88-vdW": 0.82, "rev-vdW-DF2": 0.66, "ωB97M-V": 0.93}, "agreement": "The slab's 5 methods with dispersion agree on the sign, and span 0.28 eV, or 33% of r²SCAN+rVV10's value."}], "notes": ["HSE06-D3(BJ)'s values are less sure, since the program warned of the surface before the step, the saddle, the path's end and the surface after the step (dispersion reference change)."], "states": [{"state": "the path's start", "is": "a minimum", "energy_eV": 0.07, "lengths_Å": {"H95–O105": 2.57, "O94–H95": 1.37, "O106–W70": 1.9}, "other_bonds_since_the_reactants": "H95–O98 formed"}, {"state": "the saddle", "is": "a saddle", "energy_eV": 0.8, "lengths_Å": {"H95–O105": 1.17, "O94–H95": 1.26, "O106–W70": 1.99}, "angles_deg": {"O94–H95–O105": 162}, "imaginary_wavenumber_per_cm": 780, "bonded_neighbours_Å": {"W70": "O37 1.77, O7 1.82, O87 1.88, O106 1.99, O6 2.00, O76 2.03", "O94": "W24 1.94, W54 2.06", "H95": "O105 1.17", "O105": "H95 1.17, C104 1.25", "O106": "C104 1.29, W70 1.99"}, "bader_charges_e": {"W70": 3.17, "O94": -1.17, "H95": 0.68, "O105": -1.22, "O106": -1.23}, "gap_eV": {"r²SCAN+rVV10": 1.97, "HSE06-D3(BJ)": 3.06}, "dipole_e_Å": 0.71}, {"state": "the path's end", "is": "a minimum", "energy_eV": 0.64, "lengths_Å": {"H95–O105": 0.99, "O94–H95": 2.06, "O106–W70": 2.07}, "bonded_neighbours_Å": {"W70": "O37 1.78, O7 1.81, O87 1.86, O6 1.95, O76 2.03, O106 2.07", "O94": "W24 1.88, W54 1.99", "H95": "O105 0.99", "O105": "H95 0.99, C104 1.29", "O106": "C104 1.25, W70 2.07"}, "bader_charges_e": {"W70": 3.17, "O94": -1.08, "H95": 0.67, "O105": -1.19, "O106": -1.25}, "gap_eV": {"r²SCAN+rVV10": 1.79, "HSE06-D3(BJ)": 2.89}, "dipole_e_Å": 0.74}, {"state": "the surface after the step", "is": "a minimum", "bonded_neighbours_Å": {"W70": "O37 1.79, O7 1.83, O87 1.87, O6 1.90, O76 2.00, O126 2.11", "O94": "W24 1.88, W54 1.94"}, "bader_charges_e": {"W70": 3.17, "O94": -1.03}, "gap_eV": {"r²SCAN+rVV10": 1.74, "HSE06-D3(BJ)": 2.83}, "band_edges_from_the_vacuum_eV": {"r²SCAN+rVV10": {"highest_filled": -6.83, "lowest_empty": -5.09}, "HSE06-D3(BJ)": {"highest_filled": -7.73, "lowest_empty": -4.9}}, "dipole_e_Å": 0.62, "other_bonds_since_the_reactants": "W70–O126 formed"}, {"state": "the leaving gas", "is": "a molecule of C₂H₄O₂", "lengths_Å": {"H95–O105": 0.97}, "bonded_neighbours_Å": {"H95": "O105 0.97", "O105": "H95 0.97, C104 1.36", "O106": "C104 1.20"}, "bader_charges_e": {"H95": 0.59, "O105": -1.15, "O106": -1.23}, "homo_lumo_gap_eV": {"r²SCAN+rVV10": 6.05, "HSE06-D3(BJ)": 7.23}}], "vibrations_at_its_top": {"method": "r²SCAN+rVV10, harmonic, with imaginary wavenumbers written as negative", "moving_atoms": "C2H4O3", "zero_point_energy_less_the_reactants_eV": -0.06, "wavenumbers_per_cm": [3175, 3125, 3043, 1629, 1500, 1462, 1442, 1381, 1328, 1238, 1055, 1051, 1003, 801, 645, 597, 556, 526, 334, 263, 215, 193, 176, 151, 99, 98, -754]}, "positions_Å": {"the saddle": "O6 12.23 4.04 14.56; O7 9.68 5.43 14.58; W24 15.94 5.17 15.02; O37 8.71 2.85 14.56; W54 13.79 3.08 14.41; W70 10.26 3.71 14.60; O76 10.99 1.82 14.76; O87 10.54 3.71 12.75; O94 14.26 4.56 15.78; H95 13.30 4.53 16.60; C103 10.83 3.62 18.90; C104 11.39 3.90 17.55; O105 12.60 4.22 17.47; O106 10.56 3.81 16.57; H107 10.23 4.49 19.18; H108 11.62 3.46 19.62; H109 10.16 2.76 18.85", "the surface after the step": "O6 12.00 3.99 15.03; O7 9.63 5.44 14.57; W24 15.99 5.13 15.05; O37 8.64 2.81 14.37; W54 13.72 3.21 14.71; W70 10.17 3.69 14.63; O76 10.79 1.86 15.13; O87 10.63 3.72 12.81; O94 14.19 4.90 15.54; O126 9.61 3.87 16.66"}, "notes_on_the_results": {"doubts": ["At the path's start O94–H95 parted already. No saddle was located for that, and one may lie higher."]}}], "other_sorts_that_were_searched": [{"sort": "loss of its tail with a proton of the face's", "equation": "C₂H₃O₂* + H* → CH₄ + CO₂*", "outcome": "The potential ranked it behind those above, so DFT didn't follow it."}], "rates": {"about": "Rates are by transition-state theory, from each named method's energies on r²SCAN+rVV10's structures, with a value for each temperature. The spread is the range of the methods' logarithms. rev-vdW-DF2 and optB88-vdW are close kin, so their agreement shows little. Gases are ideal, with their translation, rigid rotation, symmetry number and spin. Calculated vibrations are r²SCAN+rVV10's harmonic ones, of the whole molecule and of the surface's light atoms that it engages. A small imaginary one counts as real, and any under 50 cm⁻¹ is raised to that. Every site is taken to cover 0.2 nm², to match the calculated one, to ignore its neighbours and to trap each molecule that strikes it while it's empty. Desorption follows from that by detailed balance. “At once” marks a constant over kT/h, about 10¹³ s⁻¹, where this theory fails and no spread is given. A reaction's rate is how fast an unreacted site is converted for good, if that were its only reaction. A layer's group that leaves as a molecule counts as lost only once it's in the gas. Tunnelling, other conformers and a weakly bound molecule's free gliding are left out, so the spread isn't the whole error. These are single steps on an ideal face, and not rates of growth.", "celsius": [150, 250, 350, 450], "reactions": [{"equation": "C₂H₃O₂* + H* → AcOH", "vibrations": "calculated", "over_its_transition_state": {"log10_prefactor_per_second_at_250_C": 12.6, "arrhenius_activation_energy_eV_at_250_C": {"r²SCAN+rVV10": 0.77, "rev-vdW-DF2": 0.72, "optB88-vdW": 0.73, "HSE06-D3(BJ)": 0.82, "ωB97M-V": 0.79}, "log10_rate_constant_per_second": {"r²SCAN+rVV10": [3.4, 5.2, 6.4, 7.2], "rev-vdW-DF2": [3.9, 5.6, 6.7, 7.5], "optB88-vdW": [3.8, 5.5, 6.6, 7.5], "HSE06-D3(BJ)": [2.8, 4.6, 5.9, 6.8], "ωB97M-V": [3.1, 4.9, 6.2, 7.0], "spread": [1.1, 1.0, 0.8, 0.7]}}, "log10_reverse_rate_constant_per_second": {"r²SCAN+rVV10": [12.2, 12.3, 12.4, 12.4], "rev-vdW-DF2": [12.7, 12.7, 12.7, 12.7], "optB88-vdW": [12.4, 12.5, 12.5, 12.6], "HSE06-D3(BJ)": [12.0, 12.1, 12.2, 12.3], "ωB97M-V": [11.4, 11.6, 11.8, 11.9], "spread": [1.3, 1.1, 0.9, 0.8]}, "desorption_of_its_by_product": {"log10_prefactor_per_second_at_250_C": 18.3, "arrhenius_activation_energy_eV_at_250_C": {"r²SCAN+rVV10": 0.74, "rev-vdW-DF2": 0.56, "optB88-vdW": 0.72, "HSE06-D3(BJ)": 0.55, "ωB97M-V": 0.83}, "log10_rate_constant_per_second": {"r²SCAN+rVV10": [9.4, 11.1, 12.2, 13.0], "rev-vdW-DF2": [11.6, 12.9, "at once", "at once"], "optB88-vdW": [9.7, 11.3, 12.4, "at once"], "HSE06-D3(BJ)": [11.7, 12.9, "at once", "at once"], "ωB97M-V": [8.4, 10.3, 11.5, 12.4], "spread": [3.3, 2.6, null, null]}}, "log10_rate_per_site_per_second": {"r²SCAN+rVV10": [0.6, 3.9, 6.0, 7.1], "rev-vdW-DF2": [2.8, 5.4, 6.7, 7.5], "optB88-vdW": [1.1, 4.3, 6.3, 7.4], "HSE06-D3(BJ)": [2.3, 4.6, 5.9, 6.8], "ωB97M-V": [0.1, 3.6, 5.7, 6.9], "spread": [2.7, 1.8, 1.0, 0.7]}}]}, "notes_on_the_results": {"doubts": ["The step C₂H₃O₂* + H* → AcOH uses up a cell's 1 remaining acidic H, so by itself it can take at most 1 of its 5 molecules, and only thins the layer.", "The layer is crowded, in that its weakest molecule gains 0.4 eV less than a lone one in r²SCAN+rVV10. Any one molecule's loss can relieve that, so a fast loss may only thin the layer.", "D3's coefficients for W switch near these structures, by a step of about 0.13 eV for each such atom, so HSE06-D3(BJ)'s values are less sure."]}, "run_times": ["r²SCAN+rVV10 relaxation, with the learned potential PET-MAD choosing the steps, 2 runs (122 to 130 atoms): 273 to 498 s each on 16 vCPUs (AMD EPYC, Intel Xeon).", "r²SCAN+rVV10 single point, with a search for lower electronic states, 6 runs (122 to 130 atoms): 112 to 604 s each on 16 vCPUs (AMD EPYC, Intel Xeon).", "search for the step's paths with the learned potential PET-MAD and D3(BJ), 2 runs (130 atoms): 3,152 to 6,305 s each on 32 vCPUs (Intel Xeon).", "r²SCAN+rVV10 search for saddles and their ends in the DFT code, with the learned potential PET-MAD choosing the steps (130 atoms): 917 s on 16 vCPUs (AMD EPYC).", "r²SCAN+rVV10 relaxation of a molecule in the DFT code, with the learned potential PET-MAD choosing the steps (8 atoms): 23 s on 8 vCPUs (AMD EPYC).", "r²SCAN+rVV10 single point of a molecule in the DFT code, with a search for lower electronic states (8 atoms): 20 s on 8 vCPUs (AMD EPYC).", "rev-vdW-DF2 single point of a molecule in the DFT code, with a search for lower electronic states (8 atoms): 42 s on 8 vCPUs (Intel Xeon).", "optB88-vdW single point of a molecule in the DFT code, with a search for lower electronic states (8 atoms): 38 s on 8 vCPUs (Intel Xeon).", "HSE06-D3(BJ) single point of a molecule in the DFT code, with a search for lower electronic states (8 atoms): 45 s on 8 vCPUs (Intel Xeon).", "ωB97M-V single point of a molecule in the DFT code, with a search for lower electronic states (8 atoms): 124 s on 8 vCPUs (Intel Xeon).", "rev-vdW-DF2 single point, with a search for lower electronic states (130 atoms): 92 s on 16 vCPUs (Intel Xeon).", "optB88-vdW single point, with a search for lower electronic states (130 atoms): 61 s on 16 vCPUs (AMD EPYC).", "HSE06-D3(BJ) single point, with a search for lower electronic states (130 atoms): 365 s on 16 vCPUs (AMD EPYC).", "ωB97M-V single point, with a search for lower electronic states (130 atoms): 3,627 s on 16 vCPUs (Intel Xeon).", "rev-vdW-DF2 single points on 3 structures in the DFT code, with a search for lower electronic states (130 atoms): 187 s on 16 vCPUs (AMD EPYC).", "optB88-vdW single points on 3 structures in the DFT code, with a search for lower electronic states (130 atoms): 169 s on 16 vCPUs (AMD EPYC).", "HSE06-D3(BJ) single points on 3 structures in the DFT code, with a search for lower electronic states (130 atoms): 1,181 s on 16 vCPUs (AMD EPYC).", "ωB97M-V single points on 3 structures in the DFT code, with a search for lower electronic states (130 atoms): 4,426 s on 16 vCPUs (AMD EPYC).", "r²SCAN+rVV10 force constants by finite differences in the DFT code, 5 runs (122 to 130 atoms): 90 to 2,773 s each on 16 vCPUs (AMD EPYC, Intel Xeon).", "r²SCAN+rVV10 force constants by finite differences in the DFT code (8 atoms): 147 s on 8 vCPUs (AMD EPYC)."]}